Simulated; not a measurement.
{"formula": "Ba4PCl5", "space_group": "Immm", "property": "effective masses", "method": {"name": "r²SCAN+rVV10 without spin–orbit coupling or phonons, as the bare bands' conductivity masses, averaged over each edge's carriers at 300 K", "program": "The DFT code and BoltzTraP2 26.3.1", "known_error": "We have no test on bands as narrow as its holes', whose masses depend strongly on the functional, and whose real carriers often hop as small polarons, while in our tests the electrons' masses of 12 semiconductors were 8% off HSE06's."}, "notes": ["A carrier's mass is the harmonic mean over directions.", "The distance to the next band is the least at one k-point, among the states within 0.1 eV of the edge.", "Values are capped at 50 mₑ. A heavier mass is only rough, and the interpolation's noise can make it far too light.", "Coordinates of k are in the reciprocal axes of the conventional cell.", "The remaining notes are on the crystal's structure and ground state.", "The gap of a halide in r²SCAN+rVV10 is typically 25 to 35% too narrow, by our tests."], "values": {"electron_mass_mₑ": 0.56, "electron_masses_by_direction_mₑ": {"along a": 0.35, "along b": 0.39, "along c": "over 50"}, "electron_density_of_states_mass_mₑ": 1.2, "effective_density_of_conduction_states_at_300_K_per_cm3": 3.2e+19, "conduction_bottom_at": "Γ", "distance_to_the_next_conduction_band_eV": 0.79, "hole_mass_mₑ": 4.4, "hole_masses_by_direction_mₑ": {"along a": 1.6, "along b": 32, "along c": "over 50"}, "hole_density_of_states_mass_mₑ": 6.8, "effective_density_of_valence_states_at_300_K_per_cm3": 4.5e+20, "valence_top_at": "zone-boundary point k = (0.5, 0, 0.5)", "distance_to_the_next_valence_band_eV": 0.13}, "structure": {"cell": {"a": 4.746, "b": 8.487, "c": 17.508}, "sites": [["Ba", "4g", 0, 0.2512, 0], ["Ba", "4i", 0, 0, 0.3131], ["P", "2c", 0.5, 0.5, 0], ["Cl", "2b", 0, 0.5, 0.5], ["Cl", "8l", 0, 0.258, 0.1753]], "relaxed_in": "r²SCAN+rVV10", "starting_structure": "a calculated one from the Alexandria database"}, "ground_state": {"method": "r²SCAN+rVV10", "program": "dft", "energy_above_hull_meV_per_atom": 53, "magnetic_order": "none"}, "notes_on_the_results": {"notes": ["Electrons, whose edge lies at Γ: 0.35 mₑ along a, 0.39 along b and 67 along c, with a harmonic mean of 0.56. Their density-of-states mass, with all bands and valleys, is 1.18 mₑ. At the edge's own wavevector, the next band lies 0.80 eV higher. Among the states within 0.1 eV of the edge, that vertical distance falls to about 0.79 eV.", "Holes, whose edge lies at the zone-boundary point k = (0.5, 0, 0.5): 1.56 mₑ along a, 31.5 along b and 350 along c, with a harmonic mean of 4.44. Their density-of-states mass, with all bands and valleys, is 6.83 mₑ. At the edge's own wavevector, the next band lies 0.42 eV lower. Among the states within 0.1 eV of the edge, that vertical distance falls to about 0.13 eV."]}, "run_times": {"this_property": ["r²SCAN+rVV10 single point with band energies (10 atoms, 24 k-points, bands at 34 k-points): 14 s on 4 vCPUs (Intel Xeon).", "r²SCAN+rVV10 single point with band energies, 5 runs (10 atoms, 24 k-points): from 6 s (bands at 189 k-points) to 21 s (bands at 320 k-points) on 16 vCPUs, summing to 58 s.", "BoltzTraP2, band interpolation and Boltzmann transport (10 atoms, 4 bands, 547 irreducible k-points): 15 s on 4 vCPUs (AMD EPYC).", "Together these used 17 vCPU-minutes."]}}